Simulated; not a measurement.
{"material": "amorphous SiO₂/largely crystalline HfO₂ with an oxide layer of 50% Ta and 50% Y, at 3.6×10¹⁴ cations/cm²", "family": "thinner and thicker dipole layers between amorphous silica and largely crystalline hafnia", "design": {"dopant": "Y", "codopant": "Ta", "share": 50, "cations": 4}, "added_cations_1e14_per_cm2": {"Ta": 1.81, "Y": 1.81}, "method": "Learned potentials made this structure. NEP89 quenched the two films, and PET-MAD relaxed them, and then, with every mass set to 25 u, melted the middle of the stack at 5000 K, held it at 3200 K for 4.5 ps, cooled it to 1400 K in 9 ps and then to 100 K, and relaxed it. r²SCAN at 500 eV (PAW, Γ point, dipole correction) then relaxed it for up to 12 steps, towards 0.12 eV/Å. Atoms tagged 0 stayed where the potentials put them, and those tagged 2 moved as one body. The undoped stacks' and crystalline oxides' values were calculated beforehand in the DFT code, with the same PAW files. A threshold shift is the vacuum step of a blank, which is the same stack with a layer of HfO₂, less this stack's. The blank's layer has as many cations as this one. What HSE06 adds to the blank is taken from a blank with eight. No cell was tested for whether bonds still join the silica to the hafnia.", "check_against_measurements": "At this dose the method failed its check. With La, Al and Y, mean shifts from the blank were 0.165 V off, where predicting no shift gives 0.166, though the three came out in the measured order. From the stack with no layer, which wasn't the check's zero, they were 0.05 V off. The measured values were interpolated or scaled from other doses, and the other elements and quantities are unchecked at this one. Measured with Ta alone, in other stacks: about +0.1 V from a cap of unknown dose (Sato et al., VLSI Symposium 2008). Measured with Y alone, in other stacks: −0.14 V for 0.1 nm of its oxide, and −0.22 V for 0.7 nm (Zheng et al., IEEE Transactions on Electron Devices, 2022).", "limits": "There is no silicon channel, gate metal or fixed charge, and the layer was put at the interface by hand. The potentials have no explicit long-range electrostatics. PET-MAD's energies favour large dipoles more than r²SCAN's do, so it probably exaggerates differences between layers. The slab's free faces can set its gap. The melt's height is fixed by an assumed volume for each oxide, which the added thickness mostly repeats.", "note": "This is one small glass. Its step scatters from glass to glass by 0.6 to 1.2 V, depending on the layer, so only the mean of many is a prediction. A state's shares are as the DFT code divides it among the atoms, and another division would give other shares.", "zero_of_the_shifts": "The blank only adds HfO₂ to HfO₂, which should shift nothing, yet its vacuum step lies 0.21 ± 0.05 V from that of the stack with no layer, for an unknown cause. So the zero of these shifts is unsure by about that much, and those from the blank were mostly more negative than the measured ones. This layer's mean shift is negative from the blank and positive from the stack with no layer, so the calculation doesn't show which way it moves a threshold.", "threshold_shift_of_all_cells_V": {"mean": -0.13, "standard_error": 0.082, "cells": 127, "mean_from_the_stack_with_no_layer": 0.084}, "r2SCAN": {"vacuum_step_hafnia_less_silica_eV": -2.248, "slab_gap_eV": 3.282, "highest_filled_state_shares": {"O": 0.95, "Si": 0.04, "Hf": 0.0, "Y": 0.01, "Ta": 0.0}, "lowest_empty_state_shares": {"O": 0.41, "Si": 0.0, "Hf": 0.59, "Y": 0.0, "Ta": 0.0}, "threshold_shift_V": 1.556, "largest_force_left_eV_per_angstrom": 0.075, "dopants": {"Ta": {"effective_coordination_number": 4.7, "oxygen_bond_angstrom": 1.933, "share_of_its_oxygens_on_Si": 0.27, "share_of_its_oxygens_on_Hf": 0.73}, "Y": {"effective_coordination_number": 4.65, "oxygen_bond_angstrom": 2.217, "share_of_its_oxygens_on_Si": 0.67, "share_of_its_oxygens_on_Hf": 0.22}}, "Si_O_Si_bridges": 43, "oxygens_on_one_Si": 10, "O_O_bonds": 0}, "structure_from_the_learned_potentials": {"cell_angstrom": [10.5, 10.5, 28.0], "elements": "O Si O O Si O O O O O O O Si Si O O Si Si O O Si O O O O O O Si Si O Si Si O Si Si Si O Si O O O Si Si O O O O O Si Si O O Si Si O O O O O O Si O O O O Si O O O O Si O O O O Hf O O Hf O O O O O O O Hf O O O O O O Hf O O O O Hf O O O Hf Hf O O Hf Hf O O O O O O O O Hf O Hf O Hf Hf O Hf O Hf O Hf O Hf Hf O Hf O O Hf O Hf Hf O O Hf O Hf O O O O Y O O O Ta Ta O Y", "tags": "111010100010011100000100100111111011000101011111000100100001010010110010122222112211112221212122112212111122211111121222122221212111212122211211111111111111", "positions_angstrom": [[1.877, 5.45, 9.887], [0.914, 10.042, 13.665], [10.406, 1.369, 10.315], [10.174, 3.996, 5.234], [4.617, 2.504, 11.114], [6.128, 1.006, 5.711], [5.697, 1.827, 10.143], [4.032, 7.667, 8.335], [0.287, 7.834, 7.549], [8.171, 8.088, 7.899], [3.43, 1.428, 11.343], [9.475, 1.37, 5.625], [5.433, 10.312, 6.606], [2.727, 4.168, 9.384], [9.708, 9.136, 9.828], [9.311, 10.085, 11.876], [9.619, 8.668, 8.299], [2.504, 10.096, 6.867], [2.319, 4.42, 5.612], [2.261, 8.677, 6.065], [0.765, 8.012, 6.005], [6.931, 7.112, 9.964], [1.303, 0.606, 6.494], [10.314, 9.224, 5.394], [7.278, 5.401, 11.922], [5.412, 8.695, 6.288], [7.575, 3.194, 5.535], [1.545, 6.644, 11.004], [3.334, 10.379, 11.762], [3.885, 3.864, 10.528], [7.056, 6.939, 11.586], [9.312, 0.197, 10.368], [10.026, 3.986, 9.835], [4.936, 7.294, 7.031], [5.203, 7.0, 13.81], [0.566, 2.858, 10.45], [6.409, 2.52, 7.838], [6.594, 1.3, 8.899], [6.242, 6.45, 7.478], [1.771, 2.871, 9.318], [8.523, 5.543, 8.457], [9.705, 8.437, 12.088], [10.264, 0.127, 6.278], [7.968, 0.809, 9.652], [1.139, 3.273, 11.878], [1.802, 10.148, 12.273], [5.732, 7.546, 12.379], [3.853, 9.266, 16.994], [9.132, 2.937, 5.942], [0.816, 5.0, 5.866], [6.099, 10.469, 8.089], [2.116, 7.899, 10.164], [6.217, 2.586, 6.213], [9.75, 4.507, 8.331], [0.038, 7.215, 11.332], [9.269, 3.171, 7.546], [0.504, 5.069, 7.464], [4.152, 6.164, 6.154], [0.719, 6.55, 5.301], [3.98, 9.494, 10.558], [3.755, 4.588, 6.385], [6.368, 6.803, 14.994], [2.544, 9.824, 8.459], [3.454, 4.271, 7.949], [0.022, 8.688, 13.51], [7.463, 6.754, 8.471], [4.323, 8.038, 14.752], [5.084, 2.991, 12.574], [3.888, 0.28, 6.465], [4.923, 3.544, 5.886], [3.234, 8.673, 9.363], [9.679, 10.195, 7.741], [6.507, 6.05, 17.613], [2.773, 2.303, 20.746], [0.047, 2.295, 20.941], [4.177, 7.544, 21.236], [2.805, 0.546, 22.697], [8.057, 0.547, 22.698], [0.623, 2.248, 18.626], [4.634, 5.513, 13.605], [0.041, 5.791, 20.945], [8.051, 4.045, 22.712], [4.01, 4.294, 19.061], [4.03, 5.93, 16.998], [7.567, 2.281, 14.095], [6.542, 8.731, 17.807], [9.424, 4.042, 21.237], [2.801, 4.043, 22.707], [0.366, 0.54, 22.756], [2.126, 3.945, 15.056], [2.765, 5.789, 20.749], [2.035, 9.855, 14.871], [8.014, 5.789, 20.751], [8.164, 5.539, 18.636], [8.024, 2.305, 20.751], [0.048, 9.29, 20.938], [9.426, 0.851, 19.042], [1.44, 4.317, 18.008], [1.515, 2.294, 22.329], [8.054, 7.542, 22.702], [9.428, 9.126, 16.959], [5.613, 7.549, 22.766], [5.362, 7.469, 16.612], [6.132, 1.852, 15.443], [9.821, 3.997, 14.848], [9.412, 5.666, 17.129], [4.177, 4.046, 21.236], [6.766, 2.297, 22.333], [5.294, 9.294, 20.945], [4.1, 1.435, 15.104], [8.017, 1.729, 16.594], [9.34, 3.736, 19.087], [9.058, 7.492, 19.032], [0.113, 2.494, 16.76], [6.848, 3.96, 18.804], [0.363, 7.543, 22.761], [2.777, 5.874, 18.61], [5.617, 0.546, 22.759], [9.429, 7.54, 21.234], [5.61, 4.045, 22.765], [5.417, 0.03, 17.81], [4.183, 0.547, 21.233], [2.802, 7.542, 22.704], [6.761, 5.795, 22.337], [5.298, 2.298, 20.944], [5.323, 4.306, 17.514], [5.29, 5.797, 20.95], [8.311, 9.392, 18.554], [2.772, 9.293, 20.748], [10.38, 7.409, 17.117], [9.377, 2.09, 15.055], [5.791, 3.821, 15.625], [1.514, 9.29, 22.329], [2.242, 6.196, 12.353], [8.024, 9.293, 20.749], [7.766, 2.186, 18.592], [0.36, 4.041, 22.763], [9.434, 0.542, 21.231], [6.764, 9.294, 22.331], [6.955, 0.407, 19.027], [8.236, 7.826, 12.228], [1.51, 5.79, 22.333], [4.262, 10.109, 13.079], [2.6, 9.355, 18.67], [5.836, 10.292, 15.756], [1.399, 7.635, 18.383], [4.035, 0.273, 19.156], [5.656, 2.066, 17.515], [6.543, 4.311, 13.506], [1.508, 0.52, 18.45], [1.057, 6.351, 15.912], [0.047, 0.831, 14.125], [3.919, 10.087, 14.919], [0.739, 4.475, 16.06], [3.88, 7.584, 19.137], [2.813, 4.264, 12.953]]}, "structure_after_r2SCAN": {"cell_angstrom": [10.5, 10.5, 28.0], "elements": "O Si O O Si O O O O O O O Si Si O O Si Si O O Si O O O O O O Si Si O Si Si O Si Si Si O Si O O O Si Si O O O O O Si Si O O Si Si O O O O O O Si O O O O Si O O O O Si O O O O Hf O O Hf O O O O O O O Hf O O O O O O Hf O O O O Hf O O O Hf Hf O O Hf Hf O O O O O O O O Hf O Hf O Hf Hf O Hf O Hf O Hf O Hf Hf O Hf O O Hf O Hf Hf O O Hf O Hf O O O O Y O O O Ta Ta O Y", "tags": "111010100010011100000100100111111011000101011111000100100001010010110010122222112211112221212122112212111122211111121222122221212111212122211211111111111111", "positions_angstrom": [[1.882, 5.366, 9.888], [0.979, 9.744, 13.626], [10.374, 1.303, 10.368], [10.174, 3.996, 5.234], [4.557, 2.349, 11.109], [6.128, 1.006, 5.711], [5.65, 1.757, 10.119], [4.032, 7.667, 8.335], [0.287, 7.834, 7.549], [8.171, 8.088, 7.899], [3.388, 1.252, 11.33], [9.475, 1.37, 5.625], [5.433, 10.312, 6.606], [2.71, 4.084, 9.362], [9.716, 9.11, 9.833], [9.223, 9.957, 11.886], [9.619, 8.668, 8.299], [2.504, 10.096, 6.867], [2.319, 4.42, 5.612], [2.261, 8.677, 6.065], [0.765, 8.012, 6.005], [6.934, 7.043, 9.971], [1.303, 0.606, 6.494], [10.314, 9.224, 5.394], [7.246, 5.221, 11.898], [5.412, 8.695, 6.288], [7.575, 3.194, 5.535], [1.524, 6.586, 10.956], [3.36, 10.204, 11.754], [3.823, 3.721, 10.546], [7.055, 6.765, 11.567], [9.272, 0.14, 10.401], [10.01, 3.95, 9.829], [4.936, 7.294, 7.031], [5.24, 6.7, 13.744], [0.53, 2.796, 10.417], [6.409, 2.52, 7.838], [6.594, 1.3, 8.899], [6.242, 6.45, 7.478], [1.729, 2.804, 9.275], [8.523, 5.543, 8.457], [9.66, 8.302, 12.026], [10.264, 0.127, 6.278], [7.948, 0.79, 9.682], [1.111, 3.203, 11.841], [1.84, 9.898, 12.239], [5.724, 7.349, 12.356], [3.955, 8.802, 16.931], [9.132, 2.937, 5.942], [0.816, 5.0, 5.866], [6.099, 10.469, 8.089], [2.054, 7.837, 10.085], [6.217, 2.586, 6.213], [9.75, 4.507, 8.331], [-0.015, 7.099, 11.228], [9.269, 3.171, 7.546], [0.504, 5.069, 7.464], [4.152, 6.164, 6.154], [0.719, 6.55, 5.301], [4.002, 9.342, 10.549], [3.755, 4.588, 6.385], [6.408, 6.396, 14.907], [2.544, 9.824, 8.459], [3.454, 4.271, 7.949], [0.015, 8.462, 13.434], [7.463, 6.754, 8.471], [4.379, 7.69, 14.73], [5.064, 2.757, 12.571], [3.888, 0.28, 6.465], [4.923, 3.544, 5.886], [3.195, 8.63, 9.334], [9.679, 10.195, 7.741], [6.622, 5.584, 17.525], [2.891, 1.783, 20.649], [0.166, 1.774, 20.844], [4.296, 7.024, 21.139], [2.924, 0.026, 22.6], [8.175, 0.026, 22.6], [0.717, 1.751, 18.491], [4.65, 5.236, 13.505], [0.159, 5.271, 20.848], [8.169, 3.525, 22.615], [4.119, 3.801, 18.98], [4.122, 5.432, 16.912], [7.606, 1.953, 13.99], [6.639, 8.275, 17.688], [9.542, 3.521, 21.139], [2.92, 3.523, 22.61], [0.485, 0.02, 22.659], [2.199, 3.534, 14.932], [2.883, 5.269, 20.652], [2.073, 9.473, 14.829], [8.133, 5.269, 20.654], [8.272, 5.047, 18.539], [8.142, 1.785, 20.654], [0.166, 8.769, 20.84], [9.532, 0.348, 18.932], [1.561, 3.804, 17.931], [1.633, 1.774, 22.232], [8.172, 7.022, 22.605], [9.54, 8.634, 16.886], [5.731, 7.029, 22.669], [5.419, 7.005, 16.559], [6.21, 1.448, 15.345], [9.892, 3.637, 14.783], [9.548, 5.16, 17.06], [4.296, 3.525, 21.139], [6.884, 1.777, 22.236], [5.412, 8.774, 20.847], [4.127, 1.026, 15.268], [8.095, 1.327, 16.477], [9.46, 3.222, 18.991], [9.166, 6.992, 18.94], [0.188, 2.038, 16.646], [6.968, 3.486, 18.733], [0.481, 7.022, 22.664], [2.88, 5.376, 18.515], [5.735, 0.025, 22.662], [9.547, 7.02, 21.136], [5.728, 3.525, 22.668], [5.522, -0.41, 17.699], [4.301, 0.027, 21.135], [2.92, 7.022, 22.606], [6.879, 5.274, 22.239], [5.417, 1.778, 20.846], [5.438, 3.836, 17.448], [5.409, 5.277, 20.853], [8.399, 8.899, 18.459], [2.89, 8.773, 20.651], [10.489, 6.925, 17.065], [9.412, 1.749, 14.934], [5.857, 3.412, 15.551], [1.632, 8.77, 22.231], [2.227, 6.178, 12.321], [8.142, 8.772, 20.652], [7.868, 1.704, 18.496], [0.478, 3.521, 22.665], [9.552, 0.022, 21.134], [6.882, 8.774, 22.233], [7.062, -0.077, 18.922], [8.222, 7.644, 12.242], [1.628, 5.269, 22.236], [4.292, 9.911, 13.068], [2.709, 8.867, 18.585], [5.931, 9.895, 15.653], [1.51, 7.134, 18.336], [4.155, -0.235, 19.077], [5.785, 1.627, 17.456], [6.576, 4.026, 13.452], [1.617, 0.017, 18.346], [1.197, 5.895, 15.878], [0.157, 0.552, 14.064], [3.952, 9.714, 14.892], [0.839, 4.014, 15.988], [4.018, 7.067, 19.032], [2.762, 4.194, 12.858]]}, "run_times": ["melt and quench of 2 cells with the learned potential PET-MAD, 64 runs (156 atoms): 2,221 to 5,518 s each on 4 vCPUs (AMD EPYC, Intel Xeon).", "r²SCAN relaxation, 127 runs (156 atoms): 96 to 543 s each on 16 vCPUs (AMD EPYC, Intel Xeon).", "HSE06 single point, 4 runs (156 atoms): 345 to 803 s each on 16 vCPUs (AMD EPYC, Intel Xeon)."]}